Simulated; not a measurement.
{"formula": "BeAl2SiN4", "space_group": "I-42m", "property": "spin–orbit splittings at the band edges", "method": {"name": "r²SCAN with spin–orbit coupling", "program": "dft", "known_error": "In our tests on 11 semiconductors with no atom heavier than tellurium, r²SCAN's split-off energies were typically 5% under the measured ones (in Carrier and Wei, arXiv:cond-mat/0403409), while its gaps are usually too narrow, and its spin splittings have had only one test against measurement (Sakano et al., arXiv:1205.3005)."}, "notes": ["The bands, and so the gap, were made self-consistent with spin–orbit coupling, with no atom moved.", "The remaining notes are on the crystal's structure and ground state.", "The gap in r²SCAN is typically 20 to 30% too narrow, by our tests."], "structure": {"cell": {"a": 4.22, "c": 8.446}, "sites": [["Be", "2a", 0, 0, 0], ["Al", "4d", 0, 0.5, 0.25], ["Si", "2b", 0, 0, 0.5], ["N", "8i", 0.2435, 0.2435, 0.3831]], "relaxed_in": "r²SCAN", "starting_structure": "a calculated one from the Alexandria database"}, "values": {"r²SCAN_gap_without_the_coupling_eV": 4.04, "r²SCAN_gap_with_the_coupling_eV": 4.03, "valence_top_at": "Γ", "conduction_bottom_at": "Γ", "valence_spin_splitting_meV": 0, "valence_spin_splitting_coefficient_α_eV_Å": "under 0.05", "conduction_spin_splitting_meV": 0, "conduction_spin_splitting_coefficient_α_eV_Å": "under 0.05"}, "ground_state": {"method": "r²SCAN", "program": "dft", "energy_above_hull_meV_per_atom": 50, "magnetic_order": "none"}, "notes_on_the_results": {"notes": ["Without the coupling, the valence edge at Γ has three levels within 25 meV. With it, the second pair of levels there lies 8.9 meV lower than the first, and the third 35 meV lower. The closest fit to one threefold level has a split-off energy of 19 meV. That doesn't count as a value, since unrelated levels can fit so small an energy by chance.", "Without the coupling, the conduction edge isn't a threefold level that lies clear of the other bands, so it gets no split-off energy.", "Spins at the valence edge: the band's two branches lie within 1 meV of each other. Near Γ they have no splitting that is linear in k, or one with a coefficient under 0.05 eV Å.", "Spins at the conduction edge: the band's two branches lie within 1 meV of each other. Near Γ they have no splitting that is linear in k, or one with a coefficient under 0.05 eV Å."]}, "run_times": {"this_property": ["r²SCAN+SOC single point with band energies (8 atoms, 128 k-points, with a search for the band edges over many further k-points): 10 s on 16 vCPUs (Intel Xeon)."]}}